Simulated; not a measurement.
{"formula": "Hf8C4N3", "space_group": "C2/m", "property": "electric field gradients and quadrupole couplings", "method": {"name": "r²SCAN", "program": "dft", "known_error": "In our tests on 74 crystals, 83 quadrupole couplings of various elements lay typically 10% from the measured ones, and within 25% four times in five, though small ones can be far off."}, "notes": ["The gradients are for atoms at rest. Vzz is the tensor's principal value of largest size. A coupling is the size of eQVzz/h, for the isotope's tabulated quadrupole moment Q (Stone, IAEA, INDC(NDS)-0833, 2021). A site's number counts its element's sites in the structure's order.", "Spin–orbit coupling is left out, which can move the gradients at and beside Hf. In our tests it moved some heavy elements' by next to nothing, and Bi's in Bi₂Se₃ by over half."], "caution": "Some of these results are doubtful; see the notes after them.", "structure": {"cell": {"a": 9.159, "b": 9.18, "c": 6.481, "beta": 134.86}, "sites": [["Hf", "4g", 0, 0.2443, 0], ["Hf", "4h", 0, 0.2523, 0.5], ["Hf", "4i", 0.2441, 0, 0.4874], ["Hf", "4i", 0.2455, 0, -0.0001], ["C", "2a", 0, 0, 0], ["C", "2d", 0, 0.5, 0.5], ["C", "4e", 0.25, 0.25, 0], ["N", "2c", 0, 0, 0.5], ["N", "4f", 0.25, 0.25, 0.5]], "relaxed_in": "r²SCAN", "starting_structure": "a calculated one from the Alexandria database"}, "values": {"sites": {"Hf1": {"Vzz_1e21_V_per_m2": -20.1, "asymmetry": 0.33, "isotope": "177Hf", "quadrupole_coupling_size_MHz": 1635, "highest_NQR_line_MHz": 346}, "Hf2": {"Vzz_1e21_V_per_m2": -15.5, "asymmetry": 0.98, "isotope": "177Hf", "quadrupole_coupling_size_MHz": 1259, "highest_NQR_line_MHz": 242}, "Hf3": {"Vzz_1e21_V_per_m2": -9.01, "asymmetry": 0.85, "isotope": "177Hf", "quadrupole_coupling_size_MHz": 734, "highest_NQR_line_MHz": 145}, "Hf4": {"Vzz_1e21_V_per_m2": -14.5, "asymmetry": 0.79, "isotope": "177Hf", "quadrupole_coupling_size_MHz": 1179, "highest_NQR_line_MHz": 236}, "C1": {"Vzz_1e21_V_per_m2": -0.19, "asymmetry": 0.98}, "C2": {"Vzz_1e21_V_per_m2": 0.46, "asymmetry": 0.29}, "C3": {"Vzz_1e21_V_per_m2": -0.37, "asymmetry": 0.66}, "N1": {"Vzz_1e21_V_per_m2": -0.65, "asymmetry": 0.16, "Vzz_axis": "at 26° to its shortest bond (to Hf)", "isotope": "14N", "quadrupole_coupling_size_MHz": 0.323, "highest_NQR_line_MHz": 0.255}, "N2": {"Vzz_1e21_V_per_m2": 0.5, "asymmetry": 0.88, "Vzz_axis": "at 69° to its shortest bond (to Hf)", "isotope": "14N", "quadrupole_coupling_size_MHz": 0.249, "highest_NQR_line_MHz": 0.242}}}, "ground_state": {"method": "r²SCAN", "program": "dft", "energy_above_hull_meV_per_atom": 0, "magnetic_order": "none"}, "notes_on_the_results": {"notes": ["At N2, a coarser mesh of k-points changes the gradient by 5%.", "By Löwdin's projections, N1's p orbital along the axis of Vzz holds 1.43 electrons, and the two across it 1.41 each on average; N2's p orbital along the axis of Vzz holds 1.41 electrons, and the two across it 1.42 each on average. These counts move charge from anions to cations, so they compare only between sites with like neighbours, and to about 0.03 electron. In our tests an imbalance of under 0.2 electron followed the gradient poorly.", "At Hf1, Hf2, Hf3, Hf4, C1, C2 and C3, a coarser mesh of k-points may change the gradient by up to a quarter, or by 0.04 × 10²¹ V/m² where it is small.", "Where the asymmetry is near 1, Vzz's sign and axis say little."]}, "run_times": {"this_property": ["r²SCAN single point with electric field gradients, 2 runs (15 atoms): 22 s (8×8×8 k-mesh) and 37 s (10×10×10 k-mesh) on 16 vCPUs (AMD EPYC).", "r²SCAN single point (15 atoms, 8×8×8 k-mesh): 38 s on 16 vCPUs (AMD EPYC).", "Together these used 26 vCPU-minutes."]}}